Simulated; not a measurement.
{"formula": "Cs2AgSbCl6", "space_group": "Fm-3m", "property": "band gap under pressure", "method": {"name": "r²SCAN+rVV10, from cells of slightly less and more volume with the shape and atoms relaxed, at 0 K", "program": "dft", "known_error": "In our tests of r²SCAN on nine mostly stiff crystals without moments, the gap's dE/d ln V was on average 1.0 eV from the measured one and its dE/dP 7 meV per GPa, though a soft crystal's error per GPa can be many times that."}, "notes": ["The slopes leave out spin–orbit coupling, which can change them.", "The remaining notes are on the crystal's structure and ground state.", "r²SCAN+rVV10 puts Cu's and Ag's filled d levels too high, so such a compound's gap is typically 1 to 2 eV too narrow, and can close."], "caution": "Some of these results are doubtful; see the notes after them.", "structure": {"cell": {"a": 10.616}, "sites": [["Cs", "8c", 0.25, 0.25, 0.25], ["Ag", "4a", 0, 0, 0], ["Sb", "4b", 0.5, 0.5, 0.5], ["Cl", "24e", 0.2512, 0, 0]], "relaxed_in": "r²SCAN+rVV10", "starting_structure": "a measured one from the Crystallography Open Database"}, "values": {"gap_slope_with_pressure_meV_per_GPa": -71.4, "gap_slope_with_log_volume_eV": 2.3, "least_direct_gap_slope_with_log_volume_eV": 0.56, "hydrostatic_bulk_modulus_GPa": 32.2}, "ground_state": {"method": "r²SCAN+rVV10", "program": "dft", "energy_above_hull_meV_per_atom": 0, "band_gap_eV": 1.56, "band_gap_with_spin_orbit_eV": 1.52, "magnetic_order": "none"}, "notes_on_the_results": {"notes": ["With 2% less and more volume (steps of 0.02 in ln V), and the shape and atoms relaxed, the pressure changes by +0.68 and −0.61 GPa, which is a bulk modulus of 32.2 GPa.", "The r²SCAN+rVV10 gap changes by −47 meV when squeezed and by +45 meV when stretched, so dE/d ln V is 2.30 eV and dE/dP is −71.4 meV per GPa.", "The least direct gap changes by −11 meV when squeezed and by +11 meV when stretched, so its dE/d ln V is 0.56 eV and its dE/dP is −17.3 meV per GPa.", "A slope of under 1 eV in the volume is within the method's error, so even its sign is unsure."]}, "run_times": {"this_property": ["r²SCAN+rVV10 relaxation in a fixed cell, 3 runs (10 atoms, 5×5×5 k-mesh): from 7 s to 10 s (both of those: 3 steps) on 16 vCPUs (AMD EPYC), summing to 26 s.", "r²SCAN+rVV10 single point with band energies, 3 runs (10 atoms, 3×3×3 k-mesh, bands at 11 k-points): 7 to 9 s each on 4 vCPUs (AMD EPYC), summing to 24 s.", "Together these used 8.5 vCPU-minutes."]}}